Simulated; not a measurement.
{"formula": "Sr6Sb2AsP", "space_group": "P2_1/c", "property": "lattice thermal conductivity", "of": {"temperature_K": 600}, "method": {"name": "the phonons' Boltzmann equation with three-phonon, four-phonon and isotope scattering, and wave-like tunnelling between branches, on forces from r²SCAN+rVV10", "program": "The DFT code, phono3py 4.13 and FourPhonon 1.3, with our own scripts for the force constants", "known_error": "In our tests near 300 K, some in PBEsol, crystals that were too anharmonic for this method or had imaginary modes came out at 0.3 to 4 times the measured value."}, "notes": ["Sb and As are ordered here on sites with like surroundings, over which a real sample may mix them at random. The conductivity is the ordered model's. Scattering by disorder is left out, so the disordered alloy's may be several times lower, above all where it mixes unlike masses.", "An element's sites are numbered in the order in which the structure lists them.", "Wavevectors q are in the reciprocal axes of the conventional cell.", "The values leave out spin–orbit coupling.", "The remaining notes are on the crystal's structure and ground state.", "The gap in r²SCAN+rVV10 is typically 20 to 30% too narrow, by our tests."], "caution": "Some of these results are doubtful; see the notes after them.", "structure": {"cell": {"a": 7.85, "b": 8.362, "c": 13.678, "beta": 125}, "sites": [["Sr", "4e", 0.1308, 0.1908, 0.4391], ["Sr", "4e", 0.2513, 0.6953, 0.4381], ["Sr", "4e", 0.3758, 0.0548, 0.2524], ["Sb", "4e", 0.227, 0.074, 0.7498], ["As", "2a", 0, 0, 0], ["P", "2d", 0.5, 0, 0.5]], "relaxed_in": "r²SCAN+rVV10", "starting_structure": "a calculated one from the Alexandria database"}, "values": {"conductivity_W_per_m_K": null}, "ground_state": {"method": "r²SCAN+rVV10", "program": "dft", "energy_above_hull_meV_per_atom": 10, "magnetic_order": "none"}, "notes_on_the_results": {"notes": ["The conductivity isn't settled, since at 600 K the calculated widths of its phonons are on average 9.3% of their frequencies, and we trust this perturbation theory only up to 8%. Without four-phonon scattering, whose calculated rates are unsure once they are so high, the mean width would be 5.0%. The fitted force constants give no imaginary phonon.", "The solution itself came to 0.43 W/(m K), as a mean over directions. That and the figures below may be far off, and count as no values. In our tests, crystals that were too anharmonic mostly came out at 0.4 to 0.9 times their measured conductivities, but CuI at 4 times. The force constants were fitted to the forces in 70 randomly displaced supercells, with Born charges found by perturbation theory with r²SCAN.", "By direction, the solution came to 0.38 W/(m K) along a, 0.45 along b and 0.42 along c, and its principal values are 0.38, 0.45 and 0.45. The lowest lies 1° from a.", "The heat capacity is 1.12 MJ/(m³ K). In displacements as large as classical thermal motion's, the cubic forces are 27% of the harmonic ones. The strongest bonds set that figure, which says little of a loosely held atom. Over all the modes, most of which carry little heat, the phonons' widths are on average 9.3% of their frequencies, and would be 5.0% without four-phonon scattering. Four-phonon collisions make 30% of the scattering of those that carry the heat.", "Half of the heat is carried by phonons below 60 cm⁻¹, and nine tenths below 152, in a spectrum that reaches 267 and whose widest gap runs from 192 to 221. Half is carried by free paths of over 1.2 nm, in modes that hold 4.9% of the heat capacity. Half is carried by phonons that are faster than 1.2 km/s, and half by those that live longer than 1.2 ps. These medians follow whichever modes still carry the heat, so more scattering can raise them.", "By frequency, in steps of 20 cm⁻¹ from zero, the shares of the heat are 23, 19, 8, 8, 12, 7, 7, 9 and 3%, with 4% above 180. By branch, counted from the lowest at each wavevector, the first 6 carry 14, 15, 10, 2, 1 and 1%, and the other 54 together 57%.", "These are the 8 modes with the largest shares of the heat on this mesh of 315 wavevectors, each with its number of equivalent wavevectors, its frequency, speed and lifetime, and their joint share: branch 3 at q = (0, 1/7, 0), ×2, 23 cm⁻¹, 3.9 km/s, 5.0 ps, 2.6%; branch 3 at q = (1/9, 0, −1/5), ×2, 19 cm⁻¹, 3.4 km/s, 7.6 ps, 2.6%; branch 1 at q = (1/9, 0, 0), ×2, 12 cm⁻¹, 2.0 km/s, 16 ps, 2.0%; branch 1 at q = (1/9, 1/7, 0), ×4, 16 cm⁻¹, 1.8 km/s, 10 ps, 1.9%; branch 1 at q = (1/9, 0, −1/5), ×2, 10 cm⁻¹, 1.9 km/s, 17 ps, 1.8%; branch 1 at q = (0, 1/7, 0), ×2, 12 cm⁻¹, 2.1 km/s, 11 ps, 1.8%; branch 2 at q = (0, 1/7, 0), ×2, 13 cm⁻¹, 2.2 km/s, 9.1 ps, 1.6%; branch 2 at q = (0, 0, 1/5), ×2, 13 cm⁻¹, 2.2 km/s, 9.9 ps, 1.5%. The modes nearest Γ also stand for the longer waves that the mesh misses, so their shares, and those of the lowest frequencies, depend on the mesh. The four-phonon rates are sampled at random, so the lifetime and share of a mode that is scattered mostly that way can be far off.", "It would be 31% higher without four-phonon scattering, the same with one isotope of each element, and the same by relaxation times, which treat every collision as resisting the flow. Tunnelling between modes gives 53% of it, or 0.23 W/(m K), which is left out of the shares of the heat above. Our own correction for the longest sound waves, which phono3py's mesh samples poorly, gives 5% of the conductivity. In grains of 100 nm, whose walls scatter every phonon, it is 0.41 W/(m K), or 95% as much. That includes 0.23 W/(m K) of tunnelling, which was calculated again with the walls' scattering added to the modes' widths. Of the heat in those grains, tunnelling aside, half is carried below 69 cm⁻¹ and nine tenths below 152, and the lowest three branches carry 35%. With tunnelling, the conductivity within such a grain is 0.37 W/(m K) along a, 0.44 along b and 0.41 along c. Tunnelling isn't calculated again for the mean values without four-phonon scattering and with one isotope of each element, but is held at 0.23 W/(m K).", "By the fitted force constants, the lowest optical mode at Γ is 26 cm⁻¹, with 70% of its kinetic energy on Sr (35% on Sr2 and 34% on Sr1) and 27% on Sb; and the lowest mode of the waves that double the cell, at q = (0, 0, 1/2), is 25 cm⁻¹, moving the atoms mostly along a, with 62% of its kinetic energy on Sr (25% on Sr1 and 24% on Sr2) and 29% on Sb. Under 40 cm⁻¹ the fit can be off by tens of cm⁻¹, and can hide a weak instability. A mode can be low because its atoms are heavy, so these shares needn't show which atom is held most loosely.", "At 600 K its phonons are strongly damped. Heat then also shifts their frequencies, which is left out, and can change the value by a third or more.", "A separate calculation of its harmonic spectrum, by frozen waves, found no imaginary mode at its own wavevectors."]}, "run_times": {"this_property": ["Drawing of randomly displaced supercells: 1 s on 4 vCPUs (AMD EPYC).", "r²SCAN+rVV10 single point, 74 runs: from 10 s (60 atoms, 4 k-points) to 2.2 min (100 atoms, 2×2×2 k-mesh) on 16 vCPUs, summing to 49 min.", "r²SCAN DFPT permittivity and Born charges with their ground state (20 atoms, 36 k-points, further k-points of its own for the field's response): 2.6 min on 16 vCPUs (Intel Xeon).", "phono3py and FourPhonon, phonon Boltzmann transport with three-phonon scattering and randomly sampled four-phonon processes, after a fit of force constants to given forces (20 atoms, 315 three-phonon q-points): 6.1 min on 16 vCPUs (AMD EPYC).", "Together these used 15 vCPU-hours."]}}